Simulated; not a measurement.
{"material": "amorphous SiO₂/largely crystalline HfO₂ with an oxide layer of 75% Po and 25% Dy", "family": "dipole layers between amorphous silica and largely crystalline hafnia", "design": {"dopant": "Dy", "codopant": "Po", "share": 75}, "added_cations_1e14_per_cm2": {"Dy": 1.81, "Po": 5.44}, "method": "Learned potentials made this structure. NEP89 quenched the two films, and PET-MAD relaxed them, and then, with every mass set to 25 u, melted the middle of the stack at 5000 K, held it at 3200 K for 4.5 ps, cooled it to 1400 K in 9 ps and then to 100 K, and relaxed it. r²SCAN in our DFT code at 500 eV (PAW, Γ point, dipole correction) then relaxed it for up to 12 steps, towards 0.12 eV/Å. Atoms tagged 0 stayed where the potentials put them, and those tagged 2 moved as one body. The undoped stacks' and crystalline oxides' values were calculated beforehand in our DFT code, with the same PAW files. A threshold shift is the vacuum step of a blank, which is the same stack with a layer of HfO₂, less this stack's. The learned potential is poor for open 4f shells, so it melted Y in place of Dy, and only the DFT relaxation tells the two apart. There Dy is trivalent, with its 4f electrons held in the core, so their levels are left out of the gap.", "check_against_measurements": "This method missed its check: for six elements, differences between mean shifts were 0.32 V off, where 0.25 was allowed and predicting no change gives 0.44. That supports a large change's direction, and not its size. The other quantities are unchecked. Measured with Dy alone, in other stacks: about −0.25 V from a 1 nm cap, of which an unknown share reached the interface (Van Elshocht et al., Journal of Vacuum Science and Technology B 27, 209, 2009). No measured shift was compared for Po.", "limits": "There is no silicon channel, gate metal or fixed charge, and the layer was put at the interface by hand. The potentials have no explicit long-range electrostatics. PET-MAD's energies favour large dipoles more than r²SCAN's do, so it probably exaggerates differences between layers. The slab's free faces can set its gap. The melt's height is fixed by an assumed volume for each oxide, which the added thickness mostly repeats.", "note": "This is one small glass. Its step scatters from glass to glass by 0.6 to 1.2 V, depending on the layer, so only the mean of many is a prediction. A state's shares are as our DFT code divides it among the atoms, and another division would give other shares.", "caution": "Some of these results are doubtful; see the notes after them.", "zero_of_the_shifts": "The blank only adds HfO₂ to HfO₂, which should shift nothing, yet its vacuum step lies 0.26 ± 0.05 V from that of the stack with no layer, for an unknown cause. So the zero of these shifts is unsure by about that much, and those from the blank were mostly more negative than the measured ones.", "threshold_shift_of_all_cells_V": {"mean": -0.756, "standard_error": 0.068, "cells": 127, "mean_from_the_stack_with_no_layer": -0.495}, "r2SCAN": {"vacuum_step_hafnia_less_silica_eV": -1.032, "slab_gap_eV": 3.16, "highest_filled_state_shares": {"O": 0.95, "Si": 0.0, "Hf": 0.05, "Po": 0.0, "Dy": 0.0}, "lowest_empty_state_shares": {"O": 0.49, "Si": 0.03, "Hf": 0.01, "Po": 0.46, "Dy": 0.01}, "threshold_shift_V": 0.056, "largest_force_left_eV_per_angstrom": 0.439, "dopants": {"Dy": {"effective_coordination_number": 6.24, "oxygen_bond_angstrom": 2.332, "share_of_its_oxygens_on_Si": 0.31, "share_of_its_oxygens_on_Hf": 0.62}, "Po": {"effective_coordination_number": 4.14, "oxygen_bond_angstrom": 2.13, "share_of_its_oxygens_on_Si": 0.46, "share_of_its_oxygens_on_Hf": 0.54}}, "Si_O_Si_bridges": 41, "oxygens_on_one_Si": 15, "O_O_bonds": 0}, "structure_from_the_learned_potentials": {"cell_angstrom": [10.5, 10.5, 30.0], "elements": "O O O O O O Si O Si Si Si O O O O O Si Si Si O O O O O O Si Si Si O O O Si O O O O Si O O O O Si O O O O Si Si O O Si Si O O Si O O O O O Si Si Si Si O O O Si O O O Si O O Hf O O Hf O Hf O O O Hf O Hf O O O O Hf O Hf Hf Hf Hf O O O O O O Hf O O O Hf O Hf O O O O Hf O O Hf Hf O O O Hf O O Hf O Hf O O O Hf Hf O O O Hf Hf O O O O Hf O O O O Po O Po O O O Po O O O Po Dy Po O O O Dy Po O O O", "tags": "10111001101101000101001001100010000101111001000010001111001111100101010121112212222122111221211121121122211112112222121221122112211122122111222111111111111111111111111", "positions_angstrom": [[8.108, 2.578, 10.228], [5.072, 6.774, 6.772], [4.123, 6.79, 10.636], [9.685, 3.381, 12.161], [2.005, 7.224, 13.944], [7.881, 7.636, 6.435], [1.552, 8.604, 6.778], [5.926, 8.647, 11.022], [3.061, 5.763, 9.981], [4.148, 9.952, 6.61], [9.954, 9.142, 11.317], [3.382, 8.604, 12.27], [2.979, 3.093, 6.679], [2.377, 2.339, 12.19], [3.766, 5.393, 8.502], [9.77, 1.144, 8.867], [4.413, 2.364, 6.911], [8.756, 0.084, 16.819], [8.202, 1.289, 9.271], [3.019, 4.475, 10.953], [1.189, 4.68, 8.261], [5.832, 3.13, 6.603], [4.159, 9.422, 15.084], [2.469, 7.542, 7.642], [9.342, 5.638, 5.714], [1.844, 8.66, 12.929], [3.104, 0.908, 12.098], [9.357, 4.074, 6.161], [6.7, 7.83, 8.627], [0.802, 9.751, 7.641], [1.513, 6.368, 9.954], [0.252, 5.694, 9.122], [4.373, 0.968, 6.063], [9.897, 6.681, 8.122], [2.63, 5.498, 6.179], [5.407, 7.112, 13.064], [3.447, 0.871, 9.064], [4.704, 7.019, 18.478], [0.396, 9.836, 10.184], [7.548, 4.824, 11.522], [0.57, 8.117, 12.002], [7.42, 2.819, 6.883], [1.883, 1.278, 8.881], [4.094, 4.05, 13.351], [0.444, 3.66, 6.073], [4.423, 2.023, 8.499], [1.805, 4.212, 6.804], [0.62, 0.262, 8.88], [8.643, 8.34, 10.652], [3.784, 10.035, 8.203], [9.432, 7.019, 6.582], [6.34, 7.835, 7.049], [8.418, 9.573, 15.544], [9.728, 4.854, 10.026], [7.176, 8.781, 9.969], [0.924, 9.239, 14.319], [8.34, 2.939, 5.475], [7.462, 1.465, 7.816], [1.838, 6.052, 16.772], [3.735, 0.628, 10.647], [4.714, 7.785, 11.765], [8.735, 3.928, 10.941], [2.744, 3.909, 12.443], [3.541, 6.37, 7.227], [8.438, 3.956, 7.559], [7.477, 10.39, 9.744], [2.795, 9.296, 5.905], [10.362, 4.03, 13.494], [5.598, 9.187, 6.485], [9.445, 10.135, 12.5], [0.24, 7.899, 6.038], [3.815, 0.49, 14.878], [7.876, 3.074, 22.507], [1.857, 10.408, 12.495], [3.527, 6.412, 20.06], [1.35, 9.115, 19.169], [7.876, 10.075, 22.508], [4.038, 1.32, 23.004], [9.023, 4.774, 20.913], [1.372, 6.569, 24.1], [7.92, 1.322, 24.464], [10.404, 6.571, 22.706], [10.404, 3.071, 22.708], [7.536, 3.42, 20.327], [2.667, 4.82, 24.476], [1.373, 3.069, 24.1], [3.529, 2.183, 18.249], [7.633, 5.362, 16.887], [6.036, 3.326, 17.135], [7.92, 4.822, 24.463], [6.627, 3.069, 24.094], [0.707, 2.825, 17.715], [9.29, 4.82, 22.992], [2.662, 10.052, 20.352], [5.812, 5.387, 17.744], [8.177, 9.997, 20.164], [0.226, 1.32, 24.52], [1.91, 3.831, 19.774], [8.792, 1.362, 20.795], [5.48, 1.319, 24.525], [6.448, 0.139, 19.14], [4.21, 4.81, 21.002], [1.373, 10.069, 24.1], [0.226, 4.821, 24.522], [2.626, 6.573, 22.518], [5.754, 2.659, 19.692], [2.266, 4.218, 17.588], [6.807, 5.254, 19.631], [5.449, 1.518, 17.967], [10.402, 10.07, 22.709], [6.908, 8.214, 19.906], [9.006, 9.986, 18.307], [5.151, 10.07, 22.712], [6.627, 6.569, 24.093], [2.667, 1.323, 24.477], [5.48, 8.319, 24.525], [5.435, 8.879, 18.73], [9.29, 1.32, 22.992], [2.01, 8.682, 16.787], [2.625, 3.074, 22.517], [7.877, 6.574, 22.507], [8.279, 6.642, 20.282], [7.669, 7.254, 14.519], [2.668, 8.322, 24.474], [4.039, 8.32, 23.003], [3.902, 8.38, 20.694], [4.74, 3.576, 15.205], [5.48, 4.82, 24.525], [7.919, 8.321, 24.462], [9.21, 8.429, 20.924], [0.708, 7.496, 18.094], [3.732, 3.028, 20.154], [0.226, 8.319, 24.522], [5.151, 3.07, 22.712], [2.927, 3.533, 15.937], [6.627, 10.069, 24.094], [9.29, 8.32, 22.992], [9.559, 6.752, 18.882], [4.796, 1.404, 15.826], [6.812, 3.634, 14.644], [5.151, 6.569, 22.711], [4.038, 4.819, 23.004], [2.625, 10.076, 22.518], [1.8, 6.357, 19.314], [3.996, 4.686, 18.572], [10.251, 0.554, 16.283], [8.116, 3.446, 16.387], [7.538, 1.187, 16.821], [6.542, 8.94, 14.888], [8.517, 3.08, 18.665], [6.128, 8.658, 16.847], [4.183, 0.873, 13.322], [0.279, 0.698, 14.049], [3.867, 10.186, 18.569], [2.272, 0.848, 15.265], [10.002, 7.33, 16.397], [0.16, 2.739, 19.691], [1.768, 0.454, 17.465], [9.854, 7.394, 14.482], [9.418, 5.323, 13.954], [10.28, 2.948, 14.684], [3.802, 1.185, 20.928], [6.877, 5.45, 13.381], [3.111, 7.385, 15.698], [4.972, 5.451, 15.882], [1.296, 1.027, 19.709], [1.39, 4.508, 13.128]]}, "structure_after_r2SCAN": {"cell_angstrom": [10.5, 10.5, 30.0], "elements": "O O O O O O Si O Si Si Si O O O O O Si Si Si O O O O O O Si Si Si O O O Si O O O O Si O O O O Si O O O O Si Si O O Si Si O O Si O O O O O Si Si Si Si O O O Si O O O Si O O Hf O O Hf O Hf O O O Hf O Hf O O O O Hf O Hf Hf Hf Hf O O O O O O Hf O O O Hf O Hf O O O O Hf O O Hf Hf O O O Hf O O Hf O Hf O O O Hf Hf O O O Hf Hf O O O O Hf O O O O Po O Po O O O Po O O O Po Dy Po O O O Dy Po O O O", "tags": "10111001101101000101001001100010000101111001000010001111001111100101010121112212222122111221211121121122211112112222121221122112211122122111222111111111111111111111111", "positions_angstrom": [[8.105, 2.57, 10.222], [5.072, 6.774, 6.772], [4.206, 6.569, 10.672], [9.8, 3.298, 12.052], [2.081, 6.984, 13.646], [7.881, 7.636, 6.435], [1.552, 8.604, 6.778], [5.942, 8.569, 11.023], [3.055, 5.666, 9.976], [4.148, 9.952, 6.61], [9.958, 9.08, 11.254], [3.371, 8.511, 12.053], [2.979, 3.093, 6.679], [2.39, 2.174, 12.172], [3.766, 5.393, 8.502], [9.77, 1.144, 8.867], [4.413, 2.364, 6.911], [8.834, -0.441, 16.562], [8.202, 1.289, 9.271], [2.944, 4.328, 10.877], [1.189, 4.68, 8.261], [5.832, 3.13, 6.603], [4.165, 8.971, 14.707], [2.469, 7.542, 7.642], [9.342, 5.638, 5.714], [1.859, 8.452, 12.773], [3.125, 0.756, 12.036], [9.357, 4.074, 6.161], [6.7, 7.83, 8.627], [0.802, 9.751, 7.641], [1.538, 6.337, 9.957], [0.252, 5.694, 9.122], [4.373, 0.968, 6.063], [9.897, 6.681, 8.122], [2.63, 5.498, 6.179], [5.349, 7.053, 13.078], [3.447, 0.871, 9.064], [4.973, 6.436, 18.124], [0.395, 9.826, 10.168], [7.555, 4.752, 11.548], [0.541, 8.001, 11.862], [7.42, 2.819, 6.883], [1.883, 1.278, 8.881], [4.266, 3.832, 13.131], [0.444, 3.66, 6.073], [4.423, 2.023, 8.499], [1.805, 4.212, 6.804], [0.62, 0.262, 8.88], [8.633, 8.317, 10.613], [3.784, 10.035, 8.203], [9.432, 7.019, 6.582], [6.34, 7.835, 7.049], [8.517, 9.107, 15.244], [9.71, 4.874, 10.019], [7.172, 8.769, 9.951], [0.952, 8.99, 14.166], [8.34, 2.939, 5.475], [7.462, 1.465, 7.816], [1.958, 5.546, 16.416], [3.795, 0.554, 10.604], [4.724, 7.678, 11.705], [8.758, 3.907, 10.938], [2.815, 3.738, 12.378], [3.541, 6.37, 7.227], [8.438, 3.956, 7.559], [7.471, 10.383, 9.752], [2.795, 9.296, 5.905], [10.423, 3.939, 13.413], [5.598, 9.187, 6.485], [9.49, 10.055, 12.479], [0.24, 7.899, 6.038], [3.87, 0.053, 14.708], [8.171, 2.451, 22.124], [1.884, 10.25, 12.402], [3.768, 5.798, 19.7], [1.46, 8.702, 18.84], [8.171, 9.452, 22.124], [4.332, 0.697, 22.621], [9.274, 4.139, 20.527], [1.667, 5.946, 23.716], [8.215, 0.699, 24.081], [10.699, 5.948, 22.322], [10.698, 2.448, 22.324], [7.703, 2.827, 19.968], [2.962, 4.197, 24.092], [1.667, 2.446, 23.717], [3.634, 1.65, 17.923], [7.853, 4.781, 16.484], [6.089, 2.779, 16.799], [8.214, 4.199, 24.079], [6.922, 2.446, 23.711], [0.904, 2.257, 17.437], [9.584, 4.197, 22.609], [2.874, 9.506, 20.03], [6.02, 4.789, 17.387], [8.388, 9.384, 19.861], [0.521, 0.697, 24.137], [2.06, 3.392, 19.464], [9.116, 0.735, 20.437], [5.775, 0.696, 24.142], [6.628, -0.455, 18.927], [4.464, 4.186, 20.619], [1.668, 9.446, 23.717], [0.52, 4.198, 24.138], [2.921, 5.95, 22.135], [5.902, 2.114, 19.345], [2.408, 3.7, 17.265], [7.04, 4.659, 19.247], [5.611, 0.918, 17.71], [10.697, 9.446, 22.326], [7.154, 7.594, 19.558], [9.186, 9.384, 17.984], [5.445, 9.447, 22.329], [6.921, 5.946, 23.71], [2.962, 0.7, 24.093], [5.774, 7.696, 24.142], [5.572, 8.309, 18.54], [9.585, 0.697, 22.609], [2.203, 8.205, 16.498], [2.92, 2.451, 22.134], [8.172, 5.951, 22.124], [8.526, 6.03, 19.917], [7.571, 6.92, 14.382], [2.962, 7.699, 24.091], [4.334, 7.696, 22.619], [4.179, 7.808, 20.28], [4.928, 2.97, 14.922], [5.774, 4.196, 24.142], [8.214, 7.698, 24.078], [9.477, 7.804, 20.535], [0.865, 7.032, 17.798], [3.828, 2.426, 19.829], [0.52, 7.696, 24.139], [5.446, 2.447, 22.329], [3.112, 3.063, 15.596], [6.922, 9.446, 23.711], [9.585, 7.697, 22.608], [9.798, 6.055, 18.507], [4.964, 0.829, 15.615], [6.978, 3.08, 14.287], [5.446, 5.946, 22.327], [4.332, 4.196, 22.62], [2.92, 9.453, 22.135], [2.054, 5.928, 18.945], [4.143, 4.169, 18.196], [10.26, 0.221, 16.045], [8.285, 2.869, 15.972], [7.539, 0.549, 16.583], [6.507, 8.634, 14.635], [8.712, 2.451, 18.359], [6.11, 8.271, 16.53], [4.235, 0.686, 13.228], [0.388, 0.45, 13.948], [4.043, 9.668, 18.25], [2.366, 0.45, 15.139], [10.165, 7.019, 16.127], [0.314, 2.241, 19.419], [1.878, 0.002, 17.295], [9.732, 7.262, 14.289], [9.518, 5.236, 13.783], [10.186, 2.857, 14.606], [4.1, 0.574, 20.563], [6.65, 5.143, 13.39], [3.179, 6.896, 15.354], [5.256, 4.924, 15.471], [1.621, 0.619, 19.554], [1.51, 4.3, 13.185]]}, "notes_on_the_results": {"known_limit": "Where our DFT code holds a lanthanide's 4f shell in the core, it uses pslibrary's PAW files with an added f projector. That projector was set by agreement with VASP, so a repeat in VASP isn't wholly independent. "}, "run_times": ["melt and quench of 2 cells with the learned potential PET-MAD, 64 runs (167 atoms): 2,096 to 4,806 s each on 4 vCPUs (AMD EPYC, Intel Xeon).", "r²SCAN relaxation in our DFT code, 128 runs (167 atoms): 538 to 2,374 s each on 16 vCPUs (AMD EPYC, Intel Xeon).", "HSE06 single point in our DFT code, 4 runs (167 atoms): 766 to 1,958 s each on 16 vCPUs (AMD EPYC, Intel Xeon)."]}